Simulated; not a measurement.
{"formula": "Ta3NbOs2", "space_group": "Cmmm", "property": "Mössbauer parameters", "of": {"nucleus": "189Os"}, "method": {"name": "r²SCAN", "program": "dft", "known_error": "These runs use's own PAW data, which differ from the ground state's."}, "notes": ["The parameters are for atoms at rest. Velocities are for the γ ray of 36.2 keV. The coupling is eQVzz, for the ground level's tabulated quadrupole moment Q of +860 mb (Stone, IAEA, INDC(NDS)-0833, 2021).", "The isomer shift is against a source of ¹⁸⁹Ir, from the density at the nucleus by a straight line that is fitted to the measured shifts of 5 sites. So few sites, none of them in an alloy, make the known error itself unsure, and three of them are complex ions, which we calculated in salts of our own choice. We haven't compared this nucleus's calculated couplings with measured ones.", "Spin–orbit coupling is left out, which can move the gradients at and beside Ta and Os. In our tests it moved some heavy elements' by next to nothing, and Bi's in Bi₂Se₃ by over half."], "values": {"sites": {"Os": {"isomer_shift_mm_per_s": -0.92, "quadrupole_coupling_mm_per_s": 11.75, "Vzz_1e21_V_per_m2": 16.5, "asymmetry": 0.06, "Vzz_axis": "along c"}}}, "structure": {"cell": {"a": 4.53, "b": 13.694, "c": 3.182}, "sites": [["Ta", "2a", 0, 0, 0], ["Ta", "4i", 0, 0.3326, 0], ["Nb", "2c", 0.5, 0, 0.5], ["Os", "4j", 0, 0.1692, 0.5]], "relaxed_in": "r²SCAN", "starting_structure": "a calculated one from the Alexandria database"}, "ground_state": {"method": "r²SCAN", "program": "dft", "energy_above_hull_meV_per_atom": 31, "magnetic_order": "none"}, "notes_on_the_results": {"notes": ["By Löwdin's projections in the DFT code, Os's d orbitals hold 6.96 electrons, and dxy + dx²−y² − (dxz + dyz)/2 − dz² is +0.05, with z along the axis of Vzz. These counts move charge from anions to cations, so they compare only between sites with like neighbours, and to about 0.03 electron. A positive imbalance makes Vzz more positive, but uneven p orbitals, which aren't counted, often outweigh it.", "The remaining notes are on the crystal's structure and ground state.", "The crystal lies 31 meV per atom above another structure of this formula, one from our own calculations in space group P-3m1."]}, "run_times": {"this_property": ["r²SCAN single point with electric field gradients (6 atoms, 3,888 k-points): 80 s on 4 vCPUs (Intel Xeon).", "r²SCAN single point with electric field gradients on a coarser k-mesh as a check (6 atoms, 1,920 k-points): 44 s on 4 vCPUs (Intel Xeon).", "r²SCAN single point (6 atoms, 864 k-points): 26 s on 4 vCPUs (Intel Xeon).", "Together these used 10 vCPU-minutes."]}}